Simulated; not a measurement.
{"formula": "VOs", "space_group": "Pm-3m", "property": "surface energy and work function", "of": {"face": "(1 1 1)", "terminations": ["Os, with V at 0.87 Å beneath it as cut", "V, with Os at 0.87 Å beneath it as cut"]}, "method": {"name": "r²SCAN on a slab", "program": "dft", "known_error": "In our r²SCAN tests on four faces of Fe and Ni, work functions were 0.25 to 1.0 eV too low, and Fe's mean surface energy matched measurement; other magnets' are untested."}, "notes": ["The slab was started in the crystal's magnetic order, and no other was tried at the face.", "The surface stress is rough: in our test on one face of a metal, it went from 0.8 to 1.9 N/m with the mesh and the thickness.", "The moments are sizes, for each element's outermost atoms, however deep those lie. Each is within a sphere whose radius is about 0.4 of its atom's shortest bond, so a change in that bond at the face changes the value by that alone.", "The cut breaks 38.2 V–Os (2.61 Å), 19.1 Os–Os (3.01 Å) and 19.1 V–V (3.01 Å) bonds per nm², for the two new faces together.", "The slab's two sides differ, so its energy and stress are their means, and any pair of numbers is in the order of the terminations.", "The slab is bare and stoichiometric. A learned potential (PET-OMat) chose its cut and starting positions, from which r²SCAN relaxed it, with its middle held. A reconstruction may have been missed, and no other thickness was tried.", "The values leave out spin–orbit coupling.", "The remaining notes are on the crystal's structure and ground state.", "r²SCAN can give a metal moments that are too large, or that the real one lacks, and can choose the wrong order."], "values": {"mean_surface_energy_J_per_m2": 3.21, "work_function_eV": [4.76, 3.74], "mean_tensile_surface_stress_averaged_over_directions_N_per_m": 2.2, "outer_atoms_move_out_from_slab_middle_A": [{"Os": -0.26}, {"V": -0.22}], "moment_within_spheres_of_topmost_atoms_μB": [{"V": 1.1}, {"V": 0.85}], "their_moment_within_spheres_in_the_crystal_μB": [{"V": 0.82}, {"V": 0.82}]}, "structure": {"cell": {"a": 3.009}, "sites": [["V", "1a", 0, 0, 0], ["Os", "1b", 0.5, 0.5, 0.5]], "relaxed_in": "r²SCAN", "starting_structure": "a calculated one from the Materials Project", "slab": {"atoms": 14, "thickness_A": 12.2, "surface_cell": {"a": 4.26, "b": 4.26, "gamma": 60.0}}}, "ground_state": {"method": "r²SCAN", "program": "dft", "energy_above_hull_meV_per_atom": 13, "magnetic_order": "ferromagnetic"}, "notes_on_the_results": {"notes": ["Another cut of this face gives 3.24 J/m²."]}, "run_times": {"this_property": ["The learned potential PET-OMat, first guess at the structure, which DFT may not use (2 atoms): 9 s on 4 vCPUs (AMD EPYC).", "The learned potential PET-OMat, screening and relaxations of candidate slabs, 3 runs (at most 96 atoms): from 28 s (1 face) to 35 s (7 faces) on 16 vCPUs (AMD EPYC), summing to 92 s.", "r²SCAN relaxation in a fixed cell, 3 runs (spin-polarised, cell with vacuum): from 22 s (10 atoms, 144 k-points, 5 steps) to 46 s (14 atoms, 108 k-points, 5 steps) on 16 vCPUs (AMD EPYC), summing to 97 s.", "r²SCAN relaxation in a fixed cell (14 atoms, 108 k-points, spin-polarised, cell with vacuum, 5 steps): 66 s on 4 vCPUs (AMD EPYC 9R45).", "r²SCAN single point, 6 runs (spin-polarised): from 15 s (2 atoms, 7,128 k-points) to 2.4 min (14 atoms, 234 k-points, cell with vacuum) on 4 vCPUs, summing to 5.4 min.", "r²SCAN relaxation in a fixed cell, 2 runs (spin-polarised, cell with vacuum): 28 s (20 atoms, 81 k-points, 6 steps) and 1.7 min (28 atoms, 45 k-points, 7 steps) on 16 vCPUs (AMD EPYC).", "r²SCAN single point, 2 runs (spin-polarised, cell with vacuum): 37 s (20 atoms, 169 k-points) and 95 s (28 atoms, 104 k-points) on 16 vCPUs (AMD EPYC).", "r²SCAN single point, 2 runs (4 atoms, spin-polarised): 17 s (3,718 k-points) and 82 s (3,952 k-points) on 4 vCPUs (AMD EPYC).", "Together these used 2.5 vCPU-hours.", "These runs were for 5 cuts of its faces together."]}}